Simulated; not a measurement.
{"formula": "AlSiSe", "space_group": "R-3m", "property": "orbital make-up of the electronic states", "method": {"name": "r²SCAN+rVV10, with Löwdin's projections of the states", "program": "our DFT code", "known_error": "In our tests on 61 crystals, our DFT code and VASP agreed within 0.05 eV on a centre and 1 point on a share nine times in ten, but another choice of orbitals often changes a share by 10 to 60% of itself, and typically moves a centre by 0.1 eV, or by 0.3 for an early metal's d and 0.7 for a metal's p."}, "notes": ["Our DFT code projects the states on free atoms' orbitals, made orthogonal by Löwdin's method, and our own script averages over energy, so counts and shares are approximate.", "A shell's centre is the mean energy of the middle 80% of its filled states, over all its element's atoms, and its marks are the means around their 10% and 90% points. Its count includes its share of the bonds, so a formally empty shell has one too.", "Energies are from the valence-band top, and states are counted down to −17 eV. A shell may have gaps between its marks, so its centre is a mean and needn't be a level. Weight in a distant band can pull a mark far out, and the centre too.", "The shares of the highest filled and the lowest empty state are means over any states that are degenerate with them. Those within 0.3 eV can differ, since a flatter band nearby can outweigh that state.", "The rest of the states lies in shells that aren't named, such as most elements' outer s, or in no orbital, as between the atoms.", "These states are calculated without spin–orbit coupling, which would split Se 4p.", "The remaining notes are on the crystal's structure and ground state.", "The gap in r²SCAN+rVV10 is typically 20 to 30% too narrow, by our tests."], "values": {"filled_shells": {"Al 3p": {"electrons_per_atom": 1.7, "centre_eV": null, "lower_mark_eV": null, "upper_mark_eV": -2.0}, "Si 3p": {"electrons_per_atom": 2.9, "centre_eV": -3.05, "lower_mark_eV": -7.5, "upper_mark_eV": -0.9}, "Se 4p": {"electrons_per_atom": 4.6, "centre_eV": -3.74, "lower_mark_eV": -6.3, "upper_mark_eV": -2.1}}, "shares_within_0.3_eV_of_the_valence_band_top_percent": {"Si 3p": 51, "Se 4p": 30, "Al 3p": 9, "the rest": 10}, "shares_within_0.3_eV_of_the_conduction_band_bottom_percent": {"Al 3p": 46, "Se 4p": 12, "Si 3p": 7, "the rest": 34}, "shares_of_the_highest_filled_state_percent": {"Se 4p": 44, "Si 3p": 34, "Al 3p": 9, "the rest": 12}, "shares_of_the_lowest_empty_state_percent": {"Al 3p": 53, "Se 4p": 10, "Si 3p": 5, "the rest": 32}}, "structure": {"cell": {"a": 3.802, "c": 33.659}, "sites": [["Al", "6c", 0, 0, 0.2508], ["Si", "6c", 0, 0, 0.1787], ["Se", "6c", 0, 0, 0.3831]], "relaxed_in": "r²SCAN+rVV10", "starting_structure": "a calculated one, made by putting other elements into a structure from the Materials Project or the Crystallography Open Database and relaxing it with the learned potential PET-OMat"}, "ground_state": {"method": "r²SCAN+rVV10", "program": "our DFT code", "energy_above_hull_meV_per_atom": 0, "magnetic_order": "none"}, "notes_on_the_results": {"notes": ["Part of Al 3p lies far down, among the s bands, which pull its lower mark down to −14.0 eV, and can pull its centre too, which comes out at −5.70 eV, so neither is given as a value."]}, "run_times": {"this_property": ["Our DFT code, r²SCAN+rVV10 single point with density of states (6 atoms, 8×8×8 k-mesh, 17×17×17 k-mesh for the density of states): 12 s on 16 vCPUs (AMD EPYC)."]}}